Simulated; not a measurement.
{"formula": "Ca3Al2Si3O12", "space_group": "Ia-3d", "property": "sound speeds, the Debye temperature, and rough estimates of the thermal conductivity", "method": {"name": "Christoffel's equation for sound, starting from the crystal as relaxed in r²SCAN+rVV10", "program": "dft", "run_in": "r²SCAN+rVV10", "by_quantity": ["Debye temperature, longitudinal speed of sound, transverse speed of sound: r²SCAN+rVV10, from the elastic constants"], "in_general": "The elastic constants, from strained cells in the ground state's own method, give the speeds and the Debye temperature. Cahill's model gives the conductivity of a glass, and Slack's formula a rough one for the crystal, with no scattering calculated and the anharmonicity guessed from Poisson's ratio. In our test on 51 measured crystals, with r²SCAN's elastic constants, Slack's was typically off by a factor of 2.6, either way. The ground state's own program gives the stresses. Our own scripts fit the elastic constants to them, and apply the published formulas."}, "values": {"longitudinal_sound_speed_of_a_polycrystal_in_km/s": 9.42, "shear_sound_speed_of_a_polycrystal_in_km/s": 5.52, "Debye_mean_of_the_sound_speeds_in_km/s": 6.11, "highest_sound_speed_in_any_direction_in_km/s": 9.58, "lowest_sound_speed_in_any_direction_in_km/s": 5.38, "acoustic_impedance_of_a_polycrystal_in_MRayl": 34.2, "Debye_temperature_from_the_elastic_constants_in_K": 836, "least_lattice_thermal_conductivity_at_300_K_by_Cahill's_model_in_W/(m_K)": 1.61, "lattice_thermal_conductivity_at_300_K_by_Slack's_formula_in_W/(m_K)": 7.9}, "structure": {"cell": {"a": 11.816}, "sites": [["Ca", "24c", 0.125, 0, 0.25], ["Al", "16a", 0, 0, 0], ["Si", "24d", 0.375, 0, 0.25], ["O", "96h", 0.0382, 0.0455, 0.6511]], "relaxed_in": "r²SCAN+rVV10", "starting_structure": "a measured one from the Crystallography Open Database"}, "notes_on_the_results": {"notes": ["Sound, from the elastic constants by the DFT code's r²SCAN+rVV10: in a polycrystal 9.42 km/s lengthwise and 5.52 in shear, from a bulk modulus of 175 GPa, a shear modulus of 110 GPa and a density of 3.63 g/cm³. Its acoustic impedance is 34.2 MRayl.", "The three waves' speeds in km/s are 9.58, 5.38 and 5.38 along a. Over all directions they range from 5.38 to 9.58.", "Debye temperature: 836 K, from a mean speed of 6.11 km/s, which is over the single crystal's directions and weights the slowest waves most.", "Cahill's model gives 1.61 W/(m K) at 300 K for the conductivity that its lattice would have as a glass, which is roughly the least that it could have.", "Slack's formula gives 7.9 W/(m K) at 300 K, for 80 atoms in the primitive cell and a Grüneisen parameter of 1.45, which is only guessed from Poisson's ratio, 0.24. No scattering of phonons was calculated."]}, "run_times": {"this_calculation": ["r²SCAN+rVV10 relaxation in a fixed cell for the elastic constants, 2 runs (80 atoms, 3×3×3 k-mesh, 5 steps): 37 to 39 s each on 16 vCPUs (AMD EPYC)."]}}